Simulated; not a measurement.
{"formula": "RhSb3", "space_group": "Im-3", "property": "the elastic constants, and the bulk, shear and Young's moduli", "method": {"name": "small strains, starting from the crystal as relaxed in r²SCAN", "program": "our DFT code", "run_in": "r²SCAN", "as_run": ["Our DFT code strained the relaxed crystal, in r²SCAN."], "in_general": "The cell is strained slightly along each independent direction, its atoms are relaxed, and the elastic constants are read from the stresses, in the ground state's own method and magnetic order. The moduli are Hill's means for a dense polycrystal at 0 K. They say how a perfect crystal gives at first, and nothing of when it yields or breaks. Our DFT code, VASP or ABINIT gives the forces and stresses, and our own scripts fit the constants to them. Outside our DFT code they also relax the atoms, and they correct VASP's stress for its cutoff."}, "notes": ["Our DFT code strained the relaxed crystal, in r²SCAN."], "structure": {"cell": {"a": 9.312}, "sites": [["Rh", "8c", 0.25, 0.25, 0.25], ["Sb", "24g", 0, 0.1543, 0.3397]], "relaxed_in": "r²SCAN", "starting_structure": "a measured one from the Crystallography Open Database"}, "values": {"bulk_modulus_in_GPa": 97, "shear_modulus_in_GPa": 60, "Young's_modulus_in_GPa": 149}, "notes_on_the_results": {"notes": ["Elastic constants in GPa (atoms relaxed under strains of about 2%): C₁₁ = 194, C₁₂ = 49.3, C₄₄ = 52.7.", "A polycrystal, by Hill's mean: bulk modulus 97.4 GPa, shear modulus 59.8 GPa, Young's modulus 149 GPa, Poisson's ratio 0.25."]}, "run_times": {"this_calculation": ["Our DFT code, r²SCAN relaxation in a fixed cell for the elastic constants, 2 runs (16 atoms, 9×9×9 k-mesh): 8.4 min (5 steps) and 10 min (6 steps) on 16 vCPUs (Intel Xeon)."]}}